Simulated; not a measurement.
{"material": "amorphous HfSiO₄", "defect": "interstitial Ag", "method": "These results are calculated by density functional theory, in the hybrid HSE06 unless a key names another functional. The film is modelled by 6 periodic cells, with no surface, which were chosen from 8 for a low energy, a wide gap and few dangling bonds. First the learned potential PET-MAD-S 1.6 quenched them from the melt at about 70 K/ps, with springs to keep hot anions from pairing. r²SCAN then aged each by keeping whichever of over 100 local disturbances lowered it, and r²SCAN+rVV10 relaxed it to zero stress. Plain r²SCAN then relaxed its atoms once more. Each site is a random hollow of a cell. The film only relaxes about the defect, and isn't melted or annealed with it, so an impurity that was there during growth may be bonded otherwise. The search can move the defect by a bond or more, and to another place at each charge. Our plane-wave PAW DFT code relaxed each charge at fixed volume and spin, first in r²SCAN (500 eV) from distorted starts and from the neighbouring charges' structures, and then in HSE06 (450 eV) from the best of those, and at some sites also from the bond that two holes make in the cell with nothing added, at Γ. Spin–orbit coupling and zero-point motion are left out. Charged cells have Kumagai and Oba's correction, and vertical levels that of Gake et al., both in our own code, with the film's dielectric constants from perturbation theory in r²SCAN, at Γ in one to three of its cells. A carrier that is trapped away from the defect gets a point charge of its own, even in a neutral cell. Where such a neutral has one pair and no spin, the defect's point charge is shifted by the dipole of the ions' moves. With a distant carrier the correction is rough, and can be off by more than the error stated below.", "known_error": "In our tests, mostly on vacancies, H and main-group guests in oxides and nitrides, a site's thermodynamic level in HSE06 moved by 0.05 eV in VASP at the same structures (root mean square), by 0.2 in a cell four times as large, and by 0.2 with 60% more starts, which moved a mean of six sites by 0.1. Most hardly moved, and a few by 1 eV or more. Those starts moved HSE06's vertical levels by 0.4 eV, and formation energies in both HSE06 and r²SCAN by 0.2, apart from two sites in Si₃N₄. Where we compared them, HSE06's gaps of such cells lay from about 1.5 eV under measured ones (SiO₂ and AlN) to about 1 over (Nb₂O₅), so whether a level near an edge is in a real film's gap isn't settled.", "check_against_measurements": "In HSE06, eleven vertical levels in amorphous oxides were 0.9 eV from measured absorption, photoemission and detrapping energies (root mean square), which misses our bar of 0.6, though an absorption also has the attraction that these leave out. The error in a change was 1.2 eV, against 2.1 for predicting none. HSE06's thermodynamic levels in two silicate glasses failed against redox potentials in melts: under 80% of pairs were in order, and changes were worse than predicting none. A melt compensates each charge and these cells don't, and the errors follow the defect's charge, by about 1 eV for each unit.", "definitions": "A level is the Fermi level at which two relaxed charges are equal in energy, whatever barrier lies between them. A vertical level keeps the atoms of its first charge, and has no attraction between electron and hole. Each method's edges are its own highest filled and lowest empty levels of the same cell with nothing added. They can be tail states, and they and the film's own traps can lie on the miscoordinated atoms that a fast quench leaves. U is the level at which a charge gains an electron less that at which it loses one. It is given only at sites where every carrier is on or beside the defect, and the spin on the Ag changes in both steps with no bond between anions made or broken, so its mean needn't be the difference of the mean levels. A carrier counts as spread if under about half of it lies in a sphere of 15 atoms' volume. So small a cell can't hold a shallow, hydrogen-like state. A state with no unpaired electron is spin-restricted. Each method has its own state of each charge, which is the lowest that it found before any correction, except that one with a spread carrier has to be 0.7 eV lower to count, and one with a carrier trapped elsewhere 0.5 eV. Charges that weren't tried can be lower, as the film itself can trap further carriers. A bond is any contact within 0.45 Å of the covalent radii's sum that no third atom bridges at over 80°. But two cations, or two anions, that have two N or O neighbours in common count as bonded only if they share a filled orbital near the gap. Formation energies have the Fermi level at the method's own valence edge, and exchange atoms with fcc Ag. They leave out what the glass itself gained, where undoing the defect shows a gain. If the Ag held all the change, its formal valence would be the charge. An atom's spin or share is that in its Voronoi cell. Where a state lists contacts between the film's cations, two that have an N or O neighbour in common appear only if they share a filled orbital near the gap. A real bond can be missing from that list.", "charges_tried": ["+3", "+2", "+1", "0", "−1"], "site": "1 of 6", "place_angstrom": [6.54, 1.27, 4.22], "the_host_cells_atoms_by_number_of_bonds_in_r2scan": {"Hf": {"5": 2, "6": 12, "7": 2, "8": 2}, "O": {"2": 36, "3": 31, "4": 5}, "Si": {"4": 17, "5": 1}}, "structure_before_relaxing_made_from_the_r2scan_host": {"lattice_angstrom": [[11.572, 0.355, 0.356], [0.357, 11.033, -0.283], [0.352, -0.285, 11.253]], "positions_angstrom": {"Hf1": [3.25, 3.2, 6.67], "Hf2": [8.77, 5.44, 6.01], "Hf3": [0.59, 6.2, 6.61], "Hf4": [2.67, 8.62, 6.15], "Hf5": [2.84, 6.57, 9.41], "Hf6": [0.67, 9.71, -0.12], "Hf7": [3.5, 2.41, 3.36], "Hf8": [0.32, 1.63, 1.77], "Hf9": [6.57, 3.13, 6.55], "Hf10": [3.47, 0.75, 0.31], "Hf11": [0.49, 3.52, 4.79], "Hf12": [5.27, 6.72, 6.67], "Hf13": [10.59, 7.65, 10.1], "Hf14": [1.68, 0.74, 9.2], "Hf15": [11.48, 4.37, 10.07], "Hf16": [1.31, 0.48, 5.88], "Hf17": [6.05, 4.79, 9.26], "Hf18": [9.54, 1.51, 6.75], "O19": [0.95, 11.45, 3.17], "O20": [2.25, 2.2, 5.0], "O21": [1.36, 9.3, 1.7], "O22": [9.23, 7.22, 6.86], "O23": [10.44, 0.63, 1.52], "O24": [2.72, 4.37, 1.02], "O25": [3.57, 7.61, -0.39], "O26": [12.03, 2.6, 9.55], "O27": [6.79, 7.86, 6.3], "O28": [2.51, 6.87, 7.48], "O29": [1.27, 7.74, 10.05], "O30": [8.77, 8.81, 4.76], "O31": [7.35, 1.3, 6.93], "O32": [4.82, 6.25, 8.56], "O33": [0.79, 5.78, 1.98], "O34": [4.19, 7.6, 5.08], "O35": [7.98, 6.93, 1.69], "O36": [8.7, 7.55, 10.51], "O37": [-0.24, 2.93, 3.08], "O38": [8.14, 6.01, 4.29], "O39": [10.87, 5.4, 5.78], "O40": [4.35, 8.7, 7.47], "O41": [11.38, 2.32, 6.17], "O42": [5.96, 10.83, 7.88], "O43": [2.33, 1.64, 7.45], "O44": [4.88, 3.63, 7.69], "O45": [1.59, -0.82, 7.57], "O46": [10.54, 9.04, 8.75], "O47": [7.94, 2.31, 10.97], "O48": [0.63, 8.27, 6.69], "O49": [7.37, 4.51, 2.29], "O50": [1.61, 0.21, 11.35], "O51": [9.88, 5.38, 2.55], "O52": [4.13, 5.16, 5.46], "O53": [1.75, 9.58, 4.54], "O54": [8.53, -0.8, 2.84], "O55": [9.13, 0.39, 5.13], "O56": [3.86, 10.68, 9.33], "O57": [8.26, 9.83, 7.06], "O58": [7.31, 3.33, 8.68], "O59": [2.26, 4.65, 9.83], "O60": [8.8, 3.46, 6.42], "O61": [4.78, 4.02, 10.45], "O62": [3.35, 6.24, 2.9], "O63": [3.01, 2.12, 10.37], "O64": [1.59, 4.37, 6.51], "O65": [11.44, 6.11, 8.83], "O66": [4.05, 9.95, 0.64], "O67": [9.31, 1.62, 8.73], "O68": [11.15, 5.99, 11.46], "O69": [11.04, 9.53, 3.81], "O70": [12.18, 10.65, 9.55], "O71": [4.76, 1.98, 5.74], "O72": [7.08, 1.96, 2.25], "O73": [11.33, 11.1, 6.94], "O74": [7.05, 5.64, 10.69], "O75": [2.15, 4.15, 3.54], "O76": [9.59, 4.01, 9.84], "O77": [5.38, 1.24, 0.36], "O78": [3.33, -0.32, 5.83], "O79": [6.33, 10.63, 5.29], "O80": [10.3, 9.41, 0.4], "O81": [6.86, 3.3, 4.59], "O82": [6.02, 8.14, 0.68], "O83": [4.99, 3.48, 2.77], "O84": [5.7, 8.91, 9.7], "O85": [4.37, 0.65, 3.6], "O86": [2.46, 1.77, 1.84], "O87": [7.9, 0.17, 0.53], "O88": [1.85, 6.72, 5.0], "O89": [11.48, 3.96, 0.87], "O90": [6.81, 5.27, 6.91], "Si91": [6.59, 3.31, 3.01], "Si92": [7.07, 10.86, 6.71], "Si93": [3.26, 3.67, 10.72], "Si94": [2.26, 5.2, 2.3], "Si95": [9.12, -0.37, 1.41], "Si96": [0.91, 9.81, 3.16], "Si97": [11.12, 5.43, 1.56], "Si98": [4.96, 9.76, 8.54], "Si99": [8.31, 8.41, 6.26], "Si100": [9.52, 10.05, 4.04], "Si101": [4.74, 8.7, -0.11], "Si102": [7.26, 7.19, 0.26], "Si103": [11.75, 9.94, 8.05], "Si104": [6.94, 1.49, 0.7], "Si105": [8.58, 2.77, 9.56], "Si106": [3.35, 6.29, 4.53], "Si107": [4.61, 0.39, 5.17], "Si108": [8.31, 5.74, 2.7], "Ag109": [6.54, 1.27, 4.22]}}, "gap_in_hse06_ev": 5.88, "gap_in_r2scan_ev": 4.72, "levels": [{"charges": "+3/+2", "above_valence_edge_in_hse06_ev": null, "below_conduction_edge_in_hse06_ev": null, "notes_on_hse06": ["Here there is no value, as our model of point charges can't reliably place the carriers of charge +3."]}, {"charges": "+2/+1", "above_valence_edge_in_hse06_ev": 0.58, "below_conduction_edge_in_hse06_ev": 5.3, "above_valence_edge_in_r2scan_ev": -0.68, "notes_on_hse06": ["Here a carrier lies mainly on the film's atoms beyond the defect's first neighbours at charge +2, in a trap that the film has anyway or that the defect made."]}, {"charges": "+1/0", "above_valence_edge_in_hse06_ev": 5.29, "below_conduction_edge_in_hse06_ev": 0.58, "above_valence_edge_in_r2scan_ev": 4.39}, {"charges": "0/−1", "above_valence_edge_in_hse06_ev": 5.13, "below_conduction_edge_in_hse06_ev": 0.75, "above_valence_edge_in_r2scan_ev": 4.27, "notes_on_hse06": ["Here a carrier lies mainly on the film's atoms beyond the defect's first neighbours at charge −1, in a trap that the film has anyway or that the defect made."]}, {"charges": "+3/+1", "above_valence_edge_in_hse06_ev": null, "below_conduction_edge_in_hse06_ev": null, "notes_on_hse06": ["Here there is no value, as our model of point charges can't reliably place the carriers of charge +3."]}, {"charges": "+1/−1", "above_valence_edge_in_hse06_ev": 5.21, "below_conduction_edge_in_hse06_ev": 0.67, "above_valence_edge_in_r2scan_ev": 4.33, "notes_on_hse06": ["Here a carrier lies mainly on the film's atoms beyond the defect's first neighbours at charge −1, in a trap that the film has anyway or that the defect made."]}], "vertical_levels": [{"from_charge": "0", "to_charge": "+1", "above_valence_edge_in_hse06_ev": 4.33, "below_conduction_edge_in_hse06_ev": 1.54}], "states_in_hse06": [{"charge": "+3", "unpaired_electrons": 0, "carriers": "some trapped elsewhere in the film", "lowest_of_the_charges_tried_at_fermi_levels": "unknown, as one charge has no reliable energy", "bonds_of_the_added_Ag": "O at 2.43 Å", "new_bonds_between_anions": ["O45–O70 at 1.45 Å"], "trapped_pairs": [{"what": "two holes, in a new bond", "mainly_on": [{"atom": "O45", "from_the_added_atom_angstrom": 6.6, "bonds": "O at 1.45, Hf at 2.23, Hf at 2.24, Hf at 2.31 Å"}, {"atom": "O70", "from_the_added_atom_angstrom": 7.6, "bonds": "O at 1.45, Si at 1.73, Hf at 2.21 Å"}]}], "other_minima": [{"uncorrected_energy_over_this_in_hse06_ev": 1.11, "unpaired_electrons": 2}, {"uncorrected_energy_over_this_in_hse06_ev": 1.42, "unpaired_electrons": 2}], "unpaired_electrons_tried_in_either_method": [0, 2], "starts": {"HSE06": 5, "r²SCAN": 30}, "largest_force_ev_per_angstrom": 0.022, "relaxed_positions_of_atoms_that_moved_over_0.15_angstrom": {"Hf5": [2.99, 6.4, 9.39], "Hf6": [1.72, 9.29, 0.11], "Hf10": [3.6, 0.86, 0.23], "Hf13": [10.78, 7.79, 10.37], "Hf14": [1.76, 0.9, 9.27], "O21": [1.65, 9.03, 2.0], "O22": [9.34, 7.28, 6.75], "O23": [10.27, 1.0, 1.69], "O25": [3.43, 7.86, -0.38], "O26": [11.97, 2.56, 9.78], "O29": [1.42, 7.56, 10.11], "O32": [4.92, 6.42, 8.51], "O35": [7.69, 6.82, 1.85], "O36": [8.9, 7.68, 10.92], "O38": [8.03, 5.88, 4.36], "O45": [1.74, -0.74, 7.75], "O46": [10.43, 9.16, 8.93], "O49": [7.47, 4.3, 2.32], "O50": [1.63, 0.0, 11.28], "O53": [1.72, 9.63, 4.71], "O54": [8.66, -0.89, 2.71], "O59": [2.01, 4.61, 9.85], "O61": [4.42, 4.64, 10.25], "O63": [3.14, 2.21, 10.36], "O66": [3.89, 9.99, 0.58], "O70": [12.69, 10.38, 8.85], "O72": [7.12, 1.75, 2.24], "O74": [7.03, 5.88, 10.6], "O77": [5.53, 1.02, 0.33], "O78": [3.27, -0.3, 5.98], "O80": [10.86, 9.65, 0.45], "O81": [6.78, 3.14, 4.59], "O82": [6.01, 8.31, 0.74], "O83": [5.04, 3.28, 2.67], "O87": [8.1, 0.06, 0.45], "Si91": [6.62, 3.11, 3.0], "Si93": [3.15, 3.79, 10.72], "Si95": [9.4, -0.31, 1.36], "Si103": [11.4, 9.79, 7.86], "Si104": [7.11, 1.34, 0.66], "Si108": [8.23, 5.63, 2.77], "Ag109": [6.24, -0.96, 2.87]}}, {"charge": "+2", "unpaired_electrons": 1, "carriers": "some trapped elsewhere in the film", "lowest_of_the_charges_tried_at_fermi_levels": "unknown, as one charge has no reliable energy", "formation_energy_in_r2scan_ev": -0.99, "correction_included_in_hse06_ev": 1.15, "bonds_of_the_added_Ag": "O at 2.49, O at 2.52 Å", "atoms_with_most_spin": [{"atom": "O45", "spin": 0.67, "from_the_added_atom_angstrom": 6.4, "bonds": "Hf at 2.12, Hf at 2.16, Hf at 2.23 Å"}, {"atom": "O70", "spin": 0.17, "from_the_added_atom_angstrom": 7.1, "bonds": "Si at 1.67, Hf at 2.11, Hf at 2.36 Å"}, {"atom": "O78", "spin": 0.14, "from_the_added_atom_angstrom": 4.3, "bonds": "Si at 1.61, Hf at 2.15, Hf at 2.48 Å"}], "other_minima": [{"uncorrected_energy_over_this_in_hse06_ev": 0.53, "unpaired_electrons": 1, "carriers": "on or beside the defect"}], "unpaired_electrons_tried_in_either_method": [1], "starts": {"HSE06": 2, "r²SCAN": 21}, "largest_force_ev_per_angstrom": 0.019, "relaxed_positions_of_atoms_that_moved_over_0.15_angstrom": {"Hf5": [2.99, 6.47, 9.42], "Hf6": [1.2, 9.42, -0.17], "Hf10": [3.59, 0.91, 0.23], "O21": [1.57, 9.25, 1.75], "O23": [10.33, 0.9, 1.66], "O25": [3.25, 8.26, -0.53], "O26": [11.97, 2.53, 9.75], "O29": [1.24, 7.45, 10.03], "O32": [4.98, 6.49, 8.57], "O35": [7.69, 6.85, 1.85], "O36": [8.74, 7.59, 10.81], "O38": [8.06, 5.9, 4.39], "O45": [1.91, -0.67, 7.51], "O46": [10.37, 9.07, 8.86], "O47": [8.13, 2.33, 11.03], "O48": [0.67, 8.3, 6.85], "O49": [7.48, 4.34, 2.35], "O58": [7.17, 3.22, 8.77], "O59": [1.95, 4.66, 9.86], "O61": [4.33, 4.77, 10.24], "O63": [3.14, 2.26, 10.32], "O65": [11.28, 6.13, 8.85], "O66": [4.36, 10.17, 0.74], "O68": [11.0, 5.94, 11.49], "O69": [11.12, 9.53, 3.66], "O70": [12.5, 10.41, 9.36], "O71": [4.77, 1.97, 5.91], "O76": [9.53, 4.03, 9.64], "O77": [5.51, 1.34, 0.22], "O80": [10.65, 9.58, 0.39], "O82": [5.84, 8.03, 0.62], "Si93": [3.1, 3.83, 10.7], "Si95": [9.29, -0.31, 1.37], "Si101": [4.74, 8.89, -0.16], "Si103": [11.54, 9.85, 8.11], "Ag109": [6.1, -0.85, 2.66]}}, {"charge": "+1", "unpaired_electrons": 0, "carriers": "on or beside the defect", "lowest_of_the_charges_tried_at_fermi_levels": "unknown, as one charge has no reliable energy", "formation_energy_in_r2scan_ev": -1.67, "correction_included_in_hse06_ev": 0.47, "bonds_of_the_added_Ag": "O at 2.42, O at 2.47, O at 2.52 Å", "other_minima": [{"uncorrected_energy_over_this_in_hse06_ev": 0.11, "unpaired_electrons": 0}], "unpaired_electrons_tried_in_either_method": [0, 2], "starts": {"HSE06": 3, "r²SCAN": 17}, "largest_force_ev_per_angstrom": 0.018, "relaxed_positions_of_atoms_that_moved_over_0.15_angstrom": {"Ag109": [5.97, -1.04, 2.67]}}, {"charge": "0", "unpaired_electrons": 1, "carriers": "on or beside the defect", "lowest_of_the_charges_tried_at_fermi_levels": "unknown, as one charge has no reliable energy", "formation_energy_in_r2scan_ev": 2.72, "bonds_of_the_added_Ag": "none", "atoms_with_most_spin": [{"atom": "Ag109", "spin": 0.54}], "other_minima": [{"uncorrected_energy_over_this_in_hse06_ev": -0.49, "unpaired_electrons": 1, "carriers": "some trapped elsewhere in the film"}], "unpaired_electrons_tried_in_either_method": [1], "starts": {"HSE06": 2, "r²SCAN": 15}, "largest_force_ev_per_angstrom": 0.035, "relaxed_positions_of_atoms_that_moved_over_0.15_angstrom": {"Ag109": [5.59, -2.37, 3.46]}}, {"charge": "−1", "unpaired_electrons": 0, "carriers": "some trapped elsewhere in the film", "lowest_of_the_charges_tried_at_fermi_levels": "unknown, as one charge has no reliable energy", "formation_energy_in_r2scan_ev": 6.99, "correction_included_in_hse06_ev": -0.05, "bonds_of_the_added_Ag": "O at 2.41, O at 2.56 Å", "trapped_pairs": [{"what": "a pair of electrons", "mainly_on": [{"atom": "Hf1", "share": 0.33, "from_the_added_atom_angstrom": 6.1, "bonds": "O at 2.02, O at 2.07, O at 2.17, O at 2.19, O at 2.31, O at 2.50 Å"}, {"atom": "Hf7", "share": 0.28, "from_the_added_atom_angstrom": 4.2, "bonds": "O at 1.96, O at 2.05, O at 2.15, O at 2.16, O at 2.20 Å"}]}], "other_minima": [{"uncorrected_energy_over_this_in_hse06_ev": 0.08, "unpaired_electrons": 0}], "unpaired_electrons_tried_in_either_method": [0], "starts": {"HSE06": 4, "r²SCAN": 17}, "largest_force_ev_per_angstrom": 0.042, "relaxed_positions_of_atoms_that_moved_over_0.15_angstrom": {"Hf1": [3.34, 3.22, 6.43], "Hf7": [3.67, 2.6, 3.47], "Hf10": [3.4, 0.83, 0.42], "O19": [0.75, 11.41, 3.14], "O20": [2.1, 2.07, 4.86], "O33": [0.89, 5.88, 1.86], "O34": [4.21, 7.75, 5.04], "O35": [7.83, 6.78, 1.75], "O44": [4.93, 3.82, 7.53], "O49": [7.73, 4.26, 2.38], "O51": [9.99, 5.62, 2.6], "O52": [4.19, 5.37, 5.45], "O64": [1.63, 4.4, 6.36], "O66": [4.18, 10.01, 0.75], "O71": [4.88, 1.68, 6.28], "O79": [6.32, 10.48, 5.35], "O81": [6.84, 3.11, 4.62], "O83": [5.17, 3.59, 2.68], "O85": [4.57, 0.8, 3.81], "O86": [2.4, 1.72, 1.98], "Si107": [4.63, 0.35, 5.37], "Ag109": [5.92, -0.88, 2.72]}}]}